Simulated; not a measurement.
{"material": "amorphous Ge₁₆Se₈₄", "family": "selector and phase-change alloys", "design": {"base": "Se", "second": "Ge", "second_percent": 16, "third": null, "third_percent": 0, "fourth": null, "fourth_percent": 0}, "nominal_atomic_percent": {"Ge": 16.0, "Se": 84.0}, "method": "One cell of this glass, which learned potentials quenched from the melt and DFT then relaxed. One cell's values scatter about the glass's. The melts were cooled under a load, which was chosen to bring six trial glasses near their measured densities. So fast a quench leaves more disorder than a real glass has, and the composition may really crystallise or unmix. VASP then calculated the cells in r²SCAN+rVV10 at one k-point, without spin. A cell counts as relaxed if no force is over 0.15 eV/Å. A learned potential proposes how the ions follow a strain or a field, and directions in which it slides are pinned. That can leave one cell's modulus a fifth too high. The moduli are Voigt's averages, an upper bound. Neighbours are counted within 0.4 Å of the sum of their covalent radii but not across four-membered rings, and their means are over the atoms. The mean bond length averages each kind of bond's median. The formation energy is from the elements' crystals and molecules, whose runs had their own cutoff and k-meshes, with no correction. The electrons' responses are plain r²SCAN's. The spectrum is of independent electrons on a finer mesh, with the empty bands raised by HSE06's shift. Tauc's line is fitted where α is 100,000 to 400,000 per cm. The index is at 1550 nm, from that spectrum alone. The index leaves out the defects' absorption, below the Tauc gap or under 0.25 eV in r²SCAN. A nearly gapless cell's index can be a fifth from the others'.", "check_against_measurements": {"summary": "Against measurements on chalcogenide films and glasses, this method's mean error, and its root-mean-square error in a change, were: density 3% low and 4% (32 cases, and 1 with no value); Young's modulus 14% low and 20% (32 cases); index 7% high and 11% (18 cases); dielectric constant κ 4% high and 24% (8 cases, and 2 with no value); Tauc gap 22% low and 29% (27 cases). Over amorphous materials of all sorts, they were 1% high and 2% for 50 bond lengths, and 1% high and 13% for 53 coordination numbers. Between like materials the Tauc gap did no better than predicting no change. There were too few cases to judge dielectric constant κ. No formation energy or thermal conductivity was compared.", "properties": {"density": {"bar": "met", "least_change_taken_as_resolved": "10%"}, "Young's modulus": {"bar": "missed, with an error in a change of 20%, against a bar of 13% and 44% for predicting no change", "least_change_taken_as_resolved": "22%"}, "refractive index": {"bar": "missed, with an error in a change of 11%, against a bar of 3.5% and 22% for predicting no change", "least_change_taken_as_resolved": "13%"}, "mean bond length": {"bar": "missed, with an error in a change of 2.7% among films, against a bar of 2% and 22% for predicting no change", "least_change_taken_as_resolved": "4%"}, "mean coordination number": {"bar": "missed, with an error in a change of 13% (15% among films), against a bar of 10% and 69% for predicting no change", "least_change_taken_as_resolved": "17%"}}, "failed": {"Tauc gap, between like materials": "an error in a change of 29%, against a bar of 9% and 24% for predicting no change"}}, "atoms_in_the_cell": {"Ge": 16, "Se": 84}, "density_g_per_cm3": 4.082, "youngs_modulus_gpa": 11.657, "mean_coordination": 2.32, "mean_bond_length_angstrom": 2.374, "formation_energy_ev_per_atom": -0.049, "static_dielectric_constant": 7.946, "refractive_index": 2.488, "tauc_gap_ev": 1.587, "bulk_modulus_gpa": 9.867, "shear_modulus_gpa": 4.473, "electronic_dielectric_constant": 6.175, "hse06_gap_between_levels_at_gamma_ev": 1.925, "failures": [], "structure_from_the_learned_potential": {"cubic_cell_side_angstrom": 14.543, "positions_angstrom": {"Ge": [[3.07, 6.366, 10.78], [1.94, 11.101, 0.154], [8.343, 2.474, 13.222], [3.802, 10.728, 6.532], [10.413, 13.75, 4.223], [11.981, 2.364, 5.917], [3.224, 10.632, 3.331], [4.243, 5.017, 4.019], [6.006, 2.822, 5.918], [7.232, 2.007, 10.53], [7.138, 0.306, 8.014], [12.725, 4.788, 3.495], [10.327, 10.149, 4.626], [5.316, 11.913, 9.316], [2.463, 7.528, 13.958], [13.31, 1.206, 9.04]], "Se": [[6.954, 10.727, 0.308], [13.531, 11.433, 4.817], [4.782, 9.755, 8.445], [3.374, 4.449, 9.426], [4.174, 2.092, 0.662], [1.617, 9.764, 6.264], [3.311, 13.164, 8.918], [12.761, 8.432, 11.819], [0.075, 14.161, 11.813], [7.289, 12.485, 8.115], [1.746, 3.09, 10.465], [12.386, 6.239, 1.627], [5.181, 10.515, 4.626], [5.192, 7.22, 11.386], [6.069, 3.55, 3.685], [11.736, 3.494, 13.991], [5.684, 11.558, 11.614], [14.439, 6.155, 4.458], [4.685, 14.257, 0.717], [14.095, 2.01, 4.836], [2.514, 3.672, 4.989], [3.401, 10.919, 11.66], [9.081, 10.377, 13.805], [8.814, 12.027, 4.624], [4.703, 8.227, 13.485], [10.214, 10.79, 10.16], [10.506, 7.612, 2.076], [3.759, 5.239, 1.712], [11.933, 10.642, 6.332], [6.074, 13.936, 2.494], [7.113, 0.609, 12.447], [2.404, 12.6, 12.915], [9.623, 12.535, 13.229], [5.218, 5.866, 7.254], [5.002, 6.964, 5.195], [11.396, 9.766, 2.518], [12.094, 3.052, 8.19], [2.234, 12.784, 3.47], [0.662, 12.325, 1.746], [9.604, 0.783, 2.616], [8.959, 1.441, 9.012], [7.626, 4.08, 11.581], [2.191, 1.815, 14.073], [11.952, 9.625, 13.816], [8.724, 8.951, 10.493], [3.84, 13.106, 6.641], [9.052, 8.183, 5.054], [6.372, 7.505, 2.042], [13.564, 1.698, 11.34], [7.119, 6.664, 14.527], [12.185, 13.561, 9.08], [12.812, 12.632, 11.748], [8.932, 5.291, 0.517], [0.773, 0.979, 7.8], [3.977, 10.368, 1.126], [1.881, 5.644, 12.692], [8.219, 13.928, 1.39], [12.392, 12.872, 3.239], [10.717, 0.376, 6.253], [13.469, 2.687, 2.653], [0.825, 9.22, 13.785], [7.894, 3.199, 0.866], [11.217, 6.71, 11.805], [13.422, 6.961, 7.703], [1.812, 8.081, 9.708], [14.406, 6.701, 9.754], [10.574, 1.736, 12.925], [7.745, 8.844, 6.878], [1.798, 8.892, 4.066], [7.107, 4.471, 7.284], [12.643, 4.821, 12.318], [14.538, 13.593, 6.493], [8.939, 7.66, 8.598], [1.999, 6.813, 1.62], [7.049, 0.737, 5.708], [2.79, 1.447, 11.796], [0.398, 5.441, 6.591], [3.739, 2.466, 6.628], [14.078, 12.337, 8.388], [13.098, 11.635, 14.01], [7.517, 9.561, 2.258], [5.359, 1.346, 9.231], [10.869, 4.203, 4.877], [8.917, 12.559, 10.94]]}}, "structure_relaxed_by_dft": {"cubic_cell_side_angstrom": 14.692, "positions_angstrom": {"Ge": [[3.094, 6.453, 10.95], [1.996, 11.205, 0.13], [8.395, 2.478, 13.398], [3.832, 10.856, 6.565], [10.554, 13.884, 4.248], [12.09, 2.339, 5.991], [3.254, 10.687, 3.339], [4.265, 5.057, 4.053], [6.022, 2.84, 5.971], [7.301, 1.989, 10.662], [7.196, 0.315, 8.083], [12.8, 4.845, 3.6], [10.449, 10.25, 4.62], [5.374, 12.052, 9.384], [2.536, 7.652, 14.125], [13.459, 1.236, 9.183]], "Se": [[7.031, 10.832, 0.287], [13.657, 11.593, 4.924], [4.827, 9.895, 8.491], [3.382, 4.553, 9.55], [4.326, 2.036, 0.618], [1.662, 9.854, 6.284], [3.336, 13.274, 9.014], [12.926, 8.435, 11.995], [0.051, 14.328, 11.948], [7.329, 12.635, 8.158], [1.824, 3.127, 10.626], [12.434, 6.272, 1.7], [5.216, 10.659, 4.656], [5.222, 7.309, 11.529], [6.104, 3.592, 3.737], [11.79, 3.498, 14.195], [5.743, 11.624, 11.683], [14.512, 6.226, 4.545], [4.811, 14.34, 0.742], [14.205, 2.046, 4.887], [2.553, 3.686, 5.008], [3.421, 11.072, 11.678], [9.104, 10.405, 13.877], [8.958, 12.148, 4.582], [4.738, 8.417, 13.59], [10.324, 10.969, 10.158], [10.597, 7.713, 2.074], [3.749, 5.279, 1.745], [11.997, 10.799, 6.37], [6.234, 14.094, 2.505], [7.178, 0.599, 12.595], [2.488, 12.714, 13.037], [9.78, 12.546, 13.321], [5.274, 5.933, 7.31], [5.01, 7.005, 5.235], [11.537, 9.849, 2.526], [12.241, 3.052, 8.263], [2.201, 12.81, 3.468], [0.639, 12.325, 1.735], [9.737, 0.789, 2.657], [9.024, 1.424, 9.121], [7.716, 4.068, 11.729], [2.352, 1.813, 14.161], [12.087, 9.746, 13.915], [8.849, 9.115, 10.517], [3.803, 13.237, 6.719], [9.072, 8.335, 5.039], [6.485, 7.595, 2.047], [13.716, 1.724, 11.511], [7.139, 6.744, 14.666], [12.297, 13.774, 9.236], [12.874, 12.856, 11.931], [9.015, 5.379, 0.361], [0.806, 0.952, 7.996], [4.031, 10.478, 1.117], [1.958, 5.731, 12.895], [8.368, 14.122, 1.363], [12.525, 12.966, 3.281], [10.832, 0.332, 6.31], [13.572, 2.755, 2.728], [0.866, 9.327, 13.931], [8.047, 3.293, 0.894], [11.28, 6.818, 11.987], [13.599, 6.946, 7.842], [1.806, 8.147, 9.882], [14.562, 6.718, 9.907], [10.641, 1.751, 13.108], [7.793, 8.99, 6.884], [1.907, 8.898, 4.117], [7.129, 4.505, 7.318], [12.639, 4.868, 12.501], [14.686, 13.752, 6.673], [9.066, 7.866, 8.596], [2.047, 6.921, 1.648], [7.12, 0.764, 5.774], [2.943, 1.478, 11.867], [0.417, 5.483, 6.656], [3.759, 2.558, 6.721], [14.157, 12.481, 8.532], [13.25, 11.74, 14.152], [7.606, 9.689, 2.253], [5.43, 1.344, 9.323], [10.971, 4.212, 4.998], [9.018, 12.674, 11.068]]}}, "run_times": ["melt and quench on a learned NEP in LAMMPS, and an anneal on PET-MAD-S 1.6, 6 runs (100 atoms): 1,034 to 1,225 s each on 4 vCPUs (AMD EPYC).", "r²SCAN+rVV10 relaxation in VASP, 6 runs (100 atoms): 461 to 2,660 s each on 16 vCPUs (AMD EPYC, Intel Xeon).", "r²SCAN response to a field in VASP, 4 runs (100 atoms): 1,039 to 2,802 s each on 16 vCPUs (AMD EPYC, Intel Xeon).", "r²SCAN+rVV10 force constants in VASP, 4 runs (100 atoms): 502 to 746 s each on 16 vCPUs (AMD EPYC, Intel Xeon).", "r²SCAN+rVV10 elastic constants in VASP, 6 runs (100 atoms): 768 to 1,265 s each on 16 vCPUs (AMD EPYC, Intel Xeon).", "HSE06 levels in VASP, 4 runs (100 atoms): 193 to 287 s each on 16 vCPUs (AMD EPYC, Intel Xeon).", "r²SCAN optical spectrum in VASP, 4 runs (100 atoms): 425 to 730 s each on 16 vCPUs (AMD EPYC, Intel Xeon)."]}